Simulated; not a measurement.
{"formula": "TbAg3(CN)6·3H2O", "space_group": "P6_3/mcm", "property": "electric field gradients and quadrupole couplings", "method": {"name": "r²SCAN+rVV10", "program": "our DFT code", "known_error": "In our tests on 74 crystals, 83 quadrupole couplings of various elements lay typically 10% from the measured ones, and within 25% four times in five, though small ones can be far off."}, "notes": ["The gradients are for atoms at rest. Vzz is the tensor's principal value of largest size. A coupling is the size of eQVzz/h, for the isotope's tabulated quadrupole moment Q (Stone, IAEA, INDC(NDS)-0833, 2021).", "Our tests had no ²H, and no ¹⁴N in a molecule. Where water or a CH₃, NH₃ or NH₄ group turns, a measured coupling is an average, and can be far smaller.", "Any hyperfine field from the 4f moments of Tb is left out.", "The remaining notes are on the crystal's structure and ground state.", "Tb is calculated as trivalent, with its 4f electrons held in the core, so their moment and levels are left out. Its PAW file is pslibrary's, regenerated with an added f projector that was set by agreement with VASP.", "Tb's filled 4f level can really lie above the anions' bands, and narrow the gap greatly.", "r²SCAN+rVV10 puts Cu's and Ag's filled d levels too high, so such a compound's gap is typically 0.6 to 1.1 eV too narrow, and can close."], "caution": "The crystal's structure or ground state is in some doubt; see the notes after the results.", "values": {"sites": {"Ag": {"Vzz_1e21_V_per_m2": -31.9, "asymmetry": 0.02}, "Tb": {"Vzz_1e21_V_per_m2": null}, "C": {"Vzz_1e21_V_per_m2": -6.23, "asymmetry": 0.07}, "O": {"Vzz_1e21_V_per_m2": -15.4, "asymmetry": 0.66, "isotope": "17O", "quadrupole_coupling_size_MHz": 9.55, "highest_NQR_line_MHz": 2.67}, "N": {"Vzz_1e21_V_per_m2": -7.16, "asymmetry": 0.06, "Vzz_axis": "towards a neighbouring C", "isotope": "14N", "quadrupole_coupling_size_MHz": 3.54, "highest_NQR_line_MHz": 2.71}, "H": {"Vzz_1e21_V_per_m2": 3.92, "asymmetry": 0.14, "isotope": "2H", "quadrupole_coupling_size_MHz": 0.271, "highest_NQR_line_MHz": 0.213}}}, "structure": {"cell": {"a": 6.311, "c": 18.861}, "sites": [["Ag", "6f", 0.5, 0, 0], ["Tb", "2a", 0, 0, 0.25], ["C", "12k", 0.3506, 0, 0.0961], ["O", "6g", 0.6261, 0, 0.25], ["N", "12k", 0.2669, 0, 0.1509], ["H", "12k", 0.4659, 0, 0.7088]], "relaxed_in": "r²SCAN+rVV10", "starting_structure": "a measured one from the Crystallography Open Database"}, "ground_state": {"method": "r²SCAN+rVV10", "program": "our DFT code", "energy_above_hull_meV_per_atom": 321, "magnetic_order_without_4f_moments": "none"}, "notes_on_the_results": {"notes": ["In 10²¹ V/m², Vzz comes out as +2.07 (asymmetry 0.00) at Tb. That isn't given as a value, since the 4f electrons are frozen as a round shell, which leaves out their own gradient.", "Among the atoms of N, Vzz lies along 6 different directions.", "By Löwdin's projections, N's p orbital along the axis of Vzz holds 1.45 electrons, and the two across it 1.19 each on average. These counts move charge from anions to cations, so they compare only between sites with like neighbours, and to about 0.03 electron. In our tests such counts followed large changes of a gradient, but not always those of about 10%.", "The remaining notes are on the crystal's structure and ground state.", "Its volume ends 8% smaller than in the measured structure from which it began."]}, "run_times": {"this_property": ["Our DFT code, r²SCAN+rVV10 single point with electric field gradients (50 atoms, 72 k-points): 17 s on 16 vCPUs (AMD EPYC).", "Our DFT code, r²SCAN+rVV10 single point (50 atoms, 72 k-points): 28 s on 16 vCPUs (Intel Xeon).", "Together these used 12 vCPU-minutes."]}}